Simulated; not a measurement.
{"formula": "Mg2B24C", "space_group": "P-4n2", "property": "electronic permittivity and Born charges", "method": {"name": "HSE06 perturbation theory, with the ions held, on the structure from r²SCAN", "program": "dft", "known_error": "In our tests of HSE06 on 19 crystals without moments, the electronic permittivity was typically 2% from the measured one, and at worst 35% too low."}, "notes": ["The indices and the reflectance, at normal incidence, hold well below the gap and above the vibrations, and the polarisability is by Clausius and Mossotti's relation. A single permittivity is a mean over directions, and the single index and the reflectance follow from the mean electronic permittivity. The principal indices are listed lowest first, and the birefringence is their spread.", "Tensors have x along a and y in the plane of a and b, and a Born tensor is that of the atom at its site's listed position, with a row for each direction of the field. An element's sites are numbered in the structure's order.", "The structure's stability wasn't tested in HSE06.", "The remaining notes are on the crystal's structure and ground state.", "The gap in r²SCAN is typically 20 to 30% too narrow, by our tests."], "structure": {"cell": {"a": 8.947, "c": 5.077}, "sites": [["Mg", "2a", 0, 0, 0], ["Mg", "2c", 0, 0.5, 0.25], ["B", "8i", 0.0778, 0.2407, 0.9153], ["B", "8i", 0.0797, 0.3252, 0.5985], ["B", "8i", 0.0926, 0.7692, 0.0874], ["B", "8i", 0.0985, 0.6938, 0.4164], ["B", "8i", 0.116, 0.1283, 0.6245], ["B", "8i", 0.2354, 0.2514, 0.4149], ["C", "2b", 0, 0, 0.5]], "relaxed_in": "r²SCAN", "starting_structure": "a calculated one from the Materials Project"}, "values": {"electronic_permittivity": 7.47, "refractive_index": 2.73, "principal_refractive_indices": [2.708, 2.745, 2.745], "birefringence": 0.037, "reflectance_below_the_gap": 0.215, "electronic_polarisability_Å3_per_formula_unit": 33.1, "electronic_permittivity_tensor": [[7.54, 0, 0], [0, 7.54, 0], [0, 0, 7.33]], "born_charges_e": [{"site": "Mg1", "mean": 2.35, "tensor": [[2.39, 0.02, 0], [-0.02, 2.39, 0], [0, 0, 2.26]]}, {"site": "Mg2", "mean": 2.37, "tensor": [[2.54, 0.07, 0], [0.07, 2.54, 0], [0, 0, 2.03]]}, {"site": "B1", "mean": -0.15, "tensor": [[0.12, -0.09, -0.15], [-0.02, -0.43, -0.13], [-0.22, -0.04, -0.13]]}, {"site": "B2", "mean": -0.17, "tensor": [[0.18, -0.14, 0.1], [-0.02, -0.45, 0.14], [0.31, 0.09, -0.25]]}, {"site": "B3", "mean": -0.41, "tensor": [[-0.19, 0.06, 0.16], [0.04, -0.73, -0.04], [0.16, 0, -0.32]]}, {"site": "B4", "mean": -0.09, "tensor": [[0.18, 0.09, -0.19], [-0.05, -0.35, 0.14], [-0.29, 0, -0.08]]}, {"site": "B5", "mean": 0.3, "tensor": [[0.48, 0.51, 0.31], [0.57, 0.48, 0.36], [0.37, 0.32, -0.07]]}, {"site": "B6", "mean": -0.2, "tensor": [[-0.32, -0.03, -0.06], [-0.06, -0.38, -0.04], [0.03, -0.11, 0.11]]}, {"site": "C", "mean": -1.82, "tensor": [[-2.08, -0.02, 0], [0.02, -2.08, 0], [0, 0, -1.3]]}]}, "ground_state": {"method": "r²SCAN", "program": "dft", "energy_above_hull_meV_per_atom": 0, "magnetic_order": "none"}, "run_times": {"this_property": ["HSE06 single point (54 atoms, 12 k-points): 21 s on 16 vCPUs (AMD EPYC).", "HSE06 DFPT permittivity and Born charges with their ground state (54 atoms, 12 k-points, further k-points of its own for the field's response): 2.6 min on 16 vCPUs (AMD EPYC).", "Together these used 47 vCPU-minutes."]}}